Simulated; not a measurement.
{"formula": "K4SrBr6", "space_group": "R-3c", "property": "band gap", "method": {"name": "HSE06, without phonons or spin–orbit coupling, but for the values that name the coupling", "program": "dft"}, "notes": ["HSE06's band edges were sought on its k-mesh, at points where the ground state's bands lie at or near their edges, and where its own levels pointed to a narrower gap. So a place that symmetry doesn't fix is usually taken from those bands, and is only rough.", "The change that spin–orbit coupling makes to the gap is from HSE06 made self-consistent with it.", "Coordinates of k are in the reciprocal axes of the conventional cell."], "structure": {"cell": {"a": 12.945, "c": 15.802}, "sites": [["K", "6a", 0, 0, 0.25], ["K", "18e", 0.3793, 0, 0.25], ["Sr", "6b", 0, 0, 0], ["Br", "36f", 0.0326, 0.2009, 0.3896]], "relaxed_in": "r²SCAN+rVV10", "starting_structure": "a calculated one from the Alexandria database"}, "values": {"band_gap_eV": 5.47, "gap_type": "indirect", "valence_top_at": "near k = (0.04, 0.47, 0.38)", "conduction_bottom_at": "Γ", "least_direct_gap_eV": 5.51, "least_direct_gap_at": "Γ", "band_gap_with_spin_orbit_eV": 5.36, "gap_type_with_spin_orbit": "direct", "valence_top_with_spin_orbit_at": "Γ", "least_direct_gap_with_spin_orbit_eV": 5.36}, "ground_state": {"method": "r²SCAN+rVV10", "program": "dft", "energy_above_hull_meV_per_atom": 37, "band_gap_eV": 4.86, "magnetic_order": "none"}, "notes_on_the_results": {"on_the_method": {"known_error": "In our tests on ten ionic halides to which it gave 4 to 6 eV, HSE06 was 1.1 to 2.6 eV narrower than the measured band gap."}}, "run_times": {"this_property": ["HSE06 single point with band energies (22 atoms, 2×2×2 k-mesh, bands at 1 k-point): 29 s on 16 vCPUs (Intel Xeon).", "r²SCAN+SOC single point with band energies (22 atoms, 3×3×3 k-mesh, with a search for the band edges over many further k-points): 41 s on 16 vCPUs (Intel Xeon).", "HSE06+SOC single point with band energies (22 atoms, 2×2×2 k-mesh, bands at 1 k-point): 1.8 min on 32 vCPUs (Intel Xeon).", "r²SCAN single point, 2 runs (22 atoms): 13 s (3×3×3 k-mesh) and 22 s (54 k-points) on 4 vCPUs (Intel Xeon).", "r²SCAN single point with band energies, 3 runs (22 atoms, 3×3×3 k-mesh): from 13 s (bands at 19 k-points) to 17 s (bands at 28 k-points) on 16 vCPUs (Intel Xeon), summing to 46 s.", "Together these used 90 vCPU-minutes."]}}